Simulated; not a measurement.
{"formula": "AgInP2Se6", "space_group": "P-31c", "property": "point defect", "of": {"defect": "I on Se's site"}, "method": {"name": "r²SCAN+rVV10 supercell at one k-point, searched from several starting structures in PBEsol, corrected for its size, and set against HSE06's band edges", "program": "VASP 6.6.1, with our DFT code for the band edges and the permittivity, and pydefect 0.10.1 for the correction"}, "notes": ["Charges from +3 to −1 were calculated, in a supercell of 60 atoms whose images lie 11.2 Å apart. There, at one mean-value k-point, away from Γ, VASP relaxed 14 defect structures with PBEsol, and then, with r²SCAN+rVV10, the best at each charge that the defect held. A relaxation stops, often at its first step in the second functional, once it is predicted to gain under 4 meV more in the first or 8 meV in the second, and that gain is counted. One that runs out of steps may have up to 50 meV left. The size correction (after Kumagai and Oba) uses a static permittivity of 6.7 to 16.1 by axis.", "Only the nearest neighbours are listed, so longer bonds may be left out.", "The remaining notes are on the crystal's structure and ground state.", "r²SCAN+rVV10 puts Cu's and Ag's filled d levels too high, so such a compound's gap is typically 0.6 to 1.1 eV too narrow, and can close."], "caution": "Some of these results are doubtful; see the notes after them.", "structure": {"cell": {"a": 6.492, "c": 13.416}, "sites": [["Ag", "2c", "1/3", "2/3", 0.25], ["In", "2a", 0, 0, 0.25], ["P", "4f", "1/3", "2/3", 0.6656], ["Se", "12i", 0.0159, 0.3373, 0.6183]], "relaxed_in": "r²SCAN+rVV10", "starting_structure": "a measured one from the Crystallography Open Database"}, "values": {"stable_charges": null, "transition_levels": null, "formation_energy_with_fermi_level_at_valence_band_top_eV": null, "formation_energy_with_fermi_level_in_mid_gap_eV": null}, "ground_state": {"method": "r²SCAN+rVV10", "program": "our DFT code", "energy_above_hull_meV_per_atom": 0, "magnetic_order": "none"}, "notes_on_the_results": {"notes": ["The band edges are HSE06's, by our DFT code, 1.4 eV apart. Aligned by the mean electrostatic potential, HSE06's valence-band top lies 0.35 eV below r²SCAN+rVV10's, and its conduction-band bottom 0.19 eV above r²SCAN+rVV10's, whose gap is 0.91 eV with the supercell's settings. Unless it is said below, a deep level stays put while those edges move, so its depth changes by that edge's shift.", "The defect's levels aren't settled, since at a charge of −1 the whole cell rearranged. Started from the same rearrangement, the perfect supercell gains nothing that matters in PBEsol, so the rearrangement is the defect's own, and reaches too far for this cell.", "The study goes on without counting those runs of the defect, so none of the numbers below is settled. That leaves no calculated state at a charge of −1, though one there may be stable. It may lie far lower, so any formation energy below may be far too high, and any charge beyond those that were calculated is a guess. As the Fermi level rises through the gap, the defect's charge goes from +1 to 0. (+1/0) isn't settled: at a charge of 0, the search for a trapped electron found only one that has at most a quarter of its orbital on any one atom, and whose depth this method can't give. Such a carrier can still be a small polaron that one atom shares with its neighbours. By r²SCAN or r²SCAN+rVV10, with the self-interaction taken out, most that we examined had over two thirds of their orbital on seven atoms. It isn't known whether the defect can turn negative.", "At a charge of +1, it has 1 P at 2.49 Å, where Se had 1 P at 2.19 Å.", "Formation energy, not settled: 1.62 eV with the Fermi level in mid-gap (0.90 eV at the valence-band top and 2.33 eV or less at the conduction-band bottom), under the conditions of growth that favour the defect most, with chemical potentials, counted from the elements at 0 K, of −1.06 eV for I and −0.28 eV for Se, in equilibrium with I₂ gas at 1000 K and 1 bar, solid Ag₃P₁₁ from the Materials Project, solid AgIn₃Se₅ (structure by analogy) and solid AgInSe₂ from the Materials Project.", "At a charge of −1 at least one starting structure didn't settle, or rearranged the whole cell, and is left out.", "These further numbers aren't settled. A state at a charge of 0 isn't counted, since a carrier might trap itself more deeply. A state at a charge of −1 isn't counted, since the whole cell rearranged. If they are counted, then by r²SCAN+rVV10's own states, at +1, 0 and −1, (+1/0) lies 0.40 eV below the conduction-band bottom, and (0/−1) lies 0.24 eV below the conduction-band bottom. At a charge of 0 the search for a trapped electron found one that is bound by 0.44 eV, but only 24% of it lies on its leading atom. The distortion that traps the electron costs 0.45 eV, so that its light would peak at 0.55 eV."], "on_the_method": {"known_error": "Twenty donors' levels were 0.15 eV from measured ones on average, but the seven deeper than 0.1 eV were 0.4 off and the worst 1.4; formation energies were 0.5 eV off for Schottky and Frenkel pairs, nearly all in halides, and a like calculation of neutral oxygen vacancies was 0.8 eV off."}}, "run_times": {"this_property": ["Our DFT code, r²SCAN single point, 2 runs (20 atoms): 15 s (32 k-points) and 25 s (108 k-points) on 4 vCPUs (AMD EPYC).", "Our DFT code, r²SCAN single point with band energies, 5 runs (20 atoms, 75 k-points): from 8 s (bands at 15 k-points) to 16 s (bands at 55 k-points) on 16 vCPUs (AMD EPYC), summing to 51 s.", "Our DFT code, HSE06 single point with band energies (20 atoms, 48 k-points, bands at 2 k-points): 2.8 min on 32 vCPUs (AMD EPYC).", "Our DFT code, HSE06 single point (20 atoms, 48 k-points): 3.5 min on 16 vCPUs (AMD EPYC).", "Our DFT code, r²SCAN single point with band energies (20 atoms, 48 k-points, bands at 4 k-points): 24 s on 4 vCPUs (AMD EPYC).", "Our DFT code, r²SCAN DFPT Γ-point phonons, permittivity and Born charges with their ground state (20 atoms, 75 k-points, further k-points of its own for the field's response): 3.4 min on 16 vCPUs (AMD EPYC).", "pydefect, finite-size charge corrections, 31 runs: 2 to 5 s each on 4 vCPUs (AMD EPYC), summing to 91 s.", "Its runs, timed or not, include those on the perfect crystal, and any on an element, but not those behind its hull of competing phases."]}}